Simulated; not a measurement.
{"formula": "NaLi2Ba3H9", "space_group": "P-3m1", "property": "band gap", "method": {"name": "HSE06, without phonons or spin–orbit coupling, but for the values that name the coupling", "program": "dft", "known_error": "In our tests on 150 semiconductors to which it gave 1 to 4 eV, HSE06 missed the measured gap by 0.3 eV on average, and was up to about 1 eV too narrow in ionic ones."}, "values": {"band_gap_eV": 3.18, "gap_type": "indirect", "valence_top_at": "L", "conduction_bottom_at": "M", "least_direct_gap_eV": 3.64, "least_direct_gap_at": "L", "band_gap_with_spin_orbit_eV": 3.19}, "structure": {"cell": {"a": 5.757, "c": 7.065}, "sites": [["Na", "1a", 0, 0, 0], ["Li", "2d", "1/3", "2/3", 0.334], ["Ba", "1b", 0, 0, 0.5], ["Ba", "2d", "1/3", "2/3", 0.8263], ["H", "3f", 0.5, 0, 0.5], ["H", "6i", 0.1746, 0.8254, 0.1782]], "relaxed_in": "r²SCAN", "starting_structure": "a calculated one from the Alexandria database"}, "ground_state": {"method": "r²SCAN", "program": "dft", "energy_above_hull_meV_per_atom": 9, "band_gap_eV": 2.79, "magnetic_order": "none"}, "notes_on_the_results": {"notes": ["The gap with spin–orbit coupling is HSE06's, plus the 0.01 eV that the coupling adds to the gap in r²SCAN on this structure."]}, "run_times": {"this_property": ["HSE06 single point (15 atoms, 4×4×4 k-mesh): 12 s on 16 vCPUs (Intel Xeon).", "r²SCAN+SOC single point with band energies (15 atoms, 4×4×4 k-mesh, with a search for the band edges over many further k-points): 7 s on 16 vCPUs (Intel Xeon).", "Together these used 5.1 vCPU-minutes.", "Of these, the runs added for a study of the band edges with spin–orbit coupling (methods run: r²SCAN+SOC) used 1.9 vCPU-minutes.", "A calculation may also rest on runs that weren't added for it."]}}